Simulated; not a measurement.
{"formula": "BaMo(PO4)2", "space_group": "C2/m", "property": "electric field gradients and quadrupole couplings", "method": {"name": "r²SCAN+U (U = 2.7 eV on Mo)", "program": "dft", "known_error": "In our tests on 74 crystals, none a known magnet or with a U, 83 quadrupole couplings lay typically 10% from the measured ones, but small ones can be far off, and in four salts with nearly degenerate d orbitals Fe's Mössbauer splittings were mostly 1.6 to 3 times too large."}, "notes": ["The gradients are for atoms at rest. Vzz is the tensor's principal value of largest size. A coupling is the size of eQVzz/h, for the isotope's tabulated quadrupole moment Q (Stone, IAEA, INDC(NDS)-0833, 2021). A site's number counts its element's sites in the structure's order.", "The gradients are those of the magnetic state, whose order, uneven filling of the orbitals or slight distortion can give a site a gradient or an asymmetry that the structure's symmetry forbids. Where it makes a site's atoms differ, the largest is given. An NQR line leaves out the hyperfine field of that order, which would split it.", "The remaining notes are on the crystal's structure and ground state.", "The gap in r²SCAN+U may be too narrow, but a U on Mo or W can also open a gap in a crystal that is really a metal.", "r²SCAN+U can choose the wrong magnetic order, or give one to a crystal that really has none."], "caution": "Some of these results are doubtful; see the notes after them.", "structure": {"cell": {"a": 8.18, "b": 5.314, "c": 7.854, "beta": 95.15}, "sites": [["Ba", "2a", 0, 0, 0], ["Mo", "2c", 0, 0, 0.5], ["P", "4i", 0.3725, 0, 0.7104], ["O", "4i", 0.2378, 0, 0.5592], ["O", "4i", 0.3125, 0, 0.8868], ["O", "8j", 0.0218, 0.2619, 0.3102]], "relaxed_in": "r²SCAN+U (U = 2.7 eV on Mo)", "starting_structure": "a measured one from the Crystallography Open Database"}, "values": {"sites": {"Ba": {"Vzz_1e21_V_per_m2": -12.4, "asymmetry": 0.09, "isotope": "137Ba", "quadrupole_coupling_size_MHz": 71.0, "highest_NQR_line_MHz": 35.5}, "Mo": {"Vzz_1e21_V_per_m2": 14.2, "asymmetry": 0.85, "isotope": "95Mo", "quadrupole_coupling_size_MHz": 7.53, "highest_NQR_line_MHz": 2.04}, "P": {"Vzz_1e21_V_per_m2": -2.78, "asymmetry": 0.36}, "O1": {"Vzz_1e21_V_per_m2": 9.39, "asymmetry": 0.2, "Vzz_axis": "towards a neighbouring P", "isotope": "17O", "quadrupole_coupling_size_MHz": 5.81, "highest_NQR_line_MHz": 1.73}, "O2": {"Vzz_1e21_V_per_m2": 7.69, "asymmetry": 0.05, "Vzz_axis": "towards a neighbouring P", "isotope": "17O", "quadrupole_coupling_size_MHz": 4.76, "highest_NQR_line_MHz": 1.43}, "O3": {"Vzz_1e21_V_per_m2": 9.6, "asymmetry": 0.32, "Vzz_axis": "towards a neighbouring P", "isotope": "17O", "quadrupole_coupling_size_MHz": 5.94, "highest_NQR_line_MHz": 1.75}}}, "ground_state": {"method": "r²SCAN+U", "program": "dft", "energy_above_hull_meV_per_atom": 0, "magnetic_order": "antiferromagnetic"}, "notes_on_the_results": {"notes": ["By Löwdin's projections, O1's p orbital along the axis of Vzz holds 1.54 electrons, and the two across it 1.76 each on average; O2's p orbital along the axis of Vzz holds 1.56 electrons, and the two across it 1.76 each on average; O3's p orbital along the axis of Vzz holds 1.54 electrons, and the two across it 1.77 each on average. These counts move charge from anions to cations, so they compare only between sites with like neighbours, and to about 0.03 electron. They can explain a change of tens of percent in a gradient, but no smaller one.", "Where the asymmetry is near 1, Vzz's sign and axis say little.", "The remaining notes are on the crystal's structure and ground state.", "The electrons with a U may settle in several states, and this is the lowest that a search found in this cell."]}, "run_times": {"this_property": ["r²SCAN+U single point with electric field gradients (24 atoms, 120 k-points, spin-polarised): 17 s on 16 vCPUs (AMD EPYC).", "r²SCAN+U single point (24 atoms, 120 k-points, spin-polarised): 46 s on 16 vCPUs (Intel Xeon).", "Together these used 17 vCPU-minutes."]}}